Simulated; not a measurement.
{"formula": "RbAs", "space_group": "P2_12_12_1", "property": "large polarons", "method": {"name": "r²SCAN+rVV10, by Fröhlich's model and Feynman's solution of it, from the band masses, the Born charges and the vibrations at Γ, with the response to a field in r²SCAN", "program": "dft", "known_error": "In our tests on six simple semiconductors and halides, the electrons' coupling lay within 20% of the value that follows from measurements in five (listed by Devreese, arXiv:cond-mat/0004497) and was half of it in CuCl (whose measured phonon we took from memory), and holes, edges of d or f bands and compounds of Pb, Bi or Po weren't tested."}, "notes": ["Spin–orbit coupling is left out. Where an edge is made of the levels of As, other than s levels, it can change that carrier's mass severalfold, and the other values change with the mass.", "Masses are in electron masses, at the polar phonons' energy from each band edge, and α is the Fröhlich coupling. The model leaves out short-range forces, which can trap a carrier whatever its α."], "caution": "Some of these results are doubtful; see the notes after them.", "structure": {"cell": {"a": 6.56, "b": 6.88, "c": 11.98}, "sites": [["Rb", "4a", 0.0959, 0.1122, 0.4153], ["Rb", "4a", 0.1723, 0.3378, 0.78], ["As", "4a", 0.0913, 0.5727, 0.5286], ["As", "4a", 0.1738, 0.1811, 0.1086]], "relaxed_in": "r²SCAN+rVV10", "starting_structure": "a measured one from the Crystallography Open Database"}, "values": {"electron_frohlich_coupling": null, "electron_polaron_binding_meV": null, "electron_polaron_mass_m_e": null, "hole_frohlich_coupling": null, "hole_polaron_binding_meV": null, "hole_polaron_mass_m_e": null, "mean_longitudinal_polar_phonon_meV": null}, "ground_state": {"method": "r²SCAN+rVV10", "program": "dft", "energy_above_hull_meV_per_atom": 0, "magnetic_order": "none"}, "notes_on_the_results": {"notes": ["A polar vibration is so soft that the coupling depends on small errors in the forces. The lowest polar one lies at 26 cm⁻¹, and its kinetic energy is 50% As and 50% Rb. Adding (2.5 meV)² to the square of each vibration's energy changes the coupling by more than our limit of 8%.", "ε∞ is 6.43 and ε₀ is 9.81, and 1/ε∞ − 1/ε₀, as a mean over directions, is 0.0579. The longitudinal polar modes that screen most lie between 6 and 18 meV. One mean stands for them only roughly. Of all this, only ε∞ counts as a value.", "Electrons, at Γ: the conductivity mass is 0.46, and α uses ⟨√m⟩² = 0.53. Summed over the polar modes, α is 1.54, and with a mean phonon of 12 meV the length √(ħ/2mω) is 24.2 Å. The polaron is bound by 19.1 meV, and its mass is 0.62. By direction and band, the masses run from about 0.24 to 1.3 or more, so one mass stands for them only roughly. None of these numbers for the electrons counts as a value, since they rest on that soft vibration.", "Holes, at Γ: the conductivity mass is 1.3, and α uses ⟨√m⟩² = 1.8. Summed over the polar modes, α is 3.00, and with a mean phonon of 12 meV the length √(ħ/2mω) is 12.9 Å. The polaron is bound by 38.9 meV, and its mass is 5.7. With the band's anisotropy, the coupling is taken to add to the polaron's mass as α = 5.24 would in a round band. By direction and band, the masses run from about 0.34 to 9.9 or more, so one mass stands for them only roughly. None of these numbers for the holes counts as a value, since they rest on that soft vibration.", "With so narrow a calculated gap, ε∞ and a light band's mass can be far off, and the polarons' values with them.", "The remaining notes are on the crystal's structure and ground state.", "At its size, the gap in r²SCAN+rVV10 is typically 20 to 40% too narrow, by our tests, and can be under half the real one."]}, "run_times": {"this_property": ["r²SCAN+rVV10 finite-difference Γ-point phonons with their ground state (16 atoms, 48 k-points): 2.4 min on 16 vCPUs (AMD EPYC).", "r²SCAN DFPT permittivity and Born charges with their ground state (16 atoms, 48 k-points, further k-points of its own for the field's response): 3.3 min on 4 vCPUs (Intel Xeon 6975P-C).", "r²SCAN+rVV10 single point with band energies (16 atoms, 48 k-points, bands at 56 k-points): 23 s on 16 vCPUs (AMD EPYC).", "Together these used 57 vCPU-minutes."]}}